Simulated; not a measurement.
{"formula": "SrPd5Te2", "space_group": "Immm", "property": "orbital make-up of the electronic states", "method": {"name": "r²SCAN, with Löwdin's projections of the states", "program": "our DFT code", "known_error": "In our tests on 61 crystals, our DFT code and VASP agreed within 0.05 eV on a centre and 1 point on a share nine times in ten, but another choice of orbitals often changes a share by 10 to 60% of itself, and typically moves a centre by 0.1 eV, or by 0.3 for an early metal's d and 0.7 for a metal's p."}, "notes": ["Our DFT code projects the states on free atoms' orbitals, made orthogonal by Löwdin's method, and our own script averages over energy, so counts and shares are approximate.", "A shell's centre is the mean energy of the middle 80% of its filled states, over all its element's atoms, and its marks are the means around their 10% and 90% points. Its count includes its share of the bonds, so a formally empty shell has one too.", "Energies are from the Fermi level, and states are counted down to −12 eV, or −17 for Te 5s and Te 5p. A shell may have gaps between its marks, so its centre is a mean and needn't be a level. Weight in a distant band can pull a mark far out, and the centre too.", "Densities of states are of both spins, and are converged to about 5%, except beside narrow peaks and in dips. Those at the Fermi level are averaged over about 0.1 eV, so beside a steep edge they take in its tail.", "The rest of the states lies in shells that aren't named, such as most elements' outer s, or in no orbital, as between the atoms. Most metals' empty p shells aren't projected on, so their neighbours' counts and shares take in part of that weight.", "The empty d shell of Sr is projected on for the shares, and not for the counts.", "The d shell of Sr is wide enough to take in part of the neighbours' states, so its weight at the Fermi level can be too high.", "These states are calculated without spin–orbit coupling, which would split Te 5p."], "values": {"filled_shells": {"Pd 4d": {"electrons_per_atom": 9.4, "centre_eV": -2.67, "lower_mark_eV": -4.6, "upper_mark_eV": -1.1}, "Te 5s": {"electrons_per_atom": 1.7, "centre_eV": -12.68, "lower_mark_eV": -13.1, "upper_mark_eV": -6.9}, "Te 5p": {"electrons_per_atom": 4.3, "centre_eV": -4.59, "lower_mark_eV": -6.2, "upper_mark_eV": -0.7}}, "states_at_the_fermi_level_per_eV_per_atom": 0.53, "mean_states_per_eV_per_atom_in_ranges_from_the_fermi_level": {"−1.5 to 0 eV": 0.84, "−0.3 to 0 eV": 0.55, "0 to 0.3 eV": 0.46, "0 to 1.5 eV": 0.33}, "shares_at_the_fermi_level_percent": {"Pd 4d": 51, "Te 5p": 25, "Sr 4d": 9, "Te 5s": 2, "the rest": 13}, "states_at_the_fermi_level_per_eV_per_atom_of_its_element": {"Sr 4d": 0.37, "Pd 4d": 0.43, "Te 5s": 0.046, "Te 5p": 0.54}}, "structure": {"cell": {"a": 4.348, "b": 7.342, "c": 10.325}, "sites": [["Sr", "2a", 0, 0, 0], ["Pd", "2d", 0.5, 0, 0.5], ["Pd", "8l", 0, 0.1861, 0.3637], ["Te", "4j", 0.5, 0, 0.2515]], "relaxed_in": "r²SCAN", "starting_structure": "a calculated one from the Alexandria database"}, "ground_state": {"method": "r²SCAN", "program": "our DFT code", "energy_above_hull_meV_per_atom": 123, "magnetic_order": "none"}, "notes_on_the_results": {"notes": ["Within 1.5 eV of the Fermi level the density of states, per eV and atom and averaged over about 0.1 eV, is highest (1.54) at −1.40 eV. Within 1.5 eV of the Fermi level it is lowest (0.22) at +1.15 eV."]}, "run_times": {"this_property": ["Our DFT code, r²SCAN single point with density of states, 2 runs (8 atoms, 10×10×10 k-mesh, 18×18×18 k-mesh for the density of states): 44 to 46 s each on 16 vCPUs (AMD EPYC).", "Of these, the runs added for the analysis of the shells (methods run: r²SCAN) used 12 vCPU-minutes.", "Of these, the runs added for the analysis of the Fermi level (methods run: r²SCAN) used 12 vCPU-minutes.", "A calculation may also rest on runs that weren't added for it."]}}